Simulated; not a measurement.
{"formula": "PtAg5Zn6", "space_group": "Immm", "property": "orbital make-up of the electronic states", "method": {"name": "r²SCAN, with Löwdin's projections of the states", "program": "our DFT code", "known_error": "In our tests on 61 crystals, our DFT code and VASP agreed within 0.05 eV on a centre and 1 point on a share nine times in ten, but another choice of orbitals often changes a share by 10 to 60% of itself, and typically moves a centre by 0.1 eV, or by 0.3 for an early metal's d and 0.7 for a metal's p."}, "notes": ["Our DFT code projects the states on free atoms' orbitals, made orthogonal by Löwdin's method, and our own script averages over energy, so counts and shares are approximate.", "A shell's centre is the mean energy of the middle 80% of its filled states, over all its element's atoms, and its marks are the means around their 10% and 90% points. Its count includes its share of the bonds, so a formally empty shell has one too.", "In our tests against measurement (in arXiv:1505.05245 and arXiv:2007.11150), r²SCAN put the d states of Zn and Cd 1.6 to 3.2 eV too high.", "Energies are from the Fermi level, and states are counted down to −12 eV, or −17 for Zn 3d. A shell may have gaps between its marks, so its centre is a mean and needn't be a level. Weight in a distant band can pull a mark far out, and the centre too.", "Densities of states are of both spins, and are converged to about 5%, except beside narrow peaks and in dips. Those at the Fermi level are averaged over about 0.1 eV, so beside a steep edge they take in its tail.", "These states are calculated without spin–orbit coupling, which would split Pt 5d."], "caution": "Some of these results are doubtful; see the notes after them.", "values": {"filled_shells": {"Pt 5d": {"electrons_per_atom": 9.4, "centre_eV": -3.47, "lower_mark_eV": -6.1, "upper_mark_eV": -1.9}, "Ag 4d": {"electrons_per_atom": 9.9, "centre_eV": -5.39, "lower_mark_eV": -6.9, "upper_mark_eV": -4.3}, "Zn 3d": {"electrons_per_atom": 10.0, "centre_eV": -7.77, "lower_mark_eV": -8.1, "upper_mark_eV": -6.8}}, "states_at_the_fermi_level_per_eV_per_atom": 0.25, "mean_states_per_eV_per_atom_in_ranges_from_the_fermi_level": {"−1.5 to 0 eV": 0.29, "−0.3 to 0 eV": 0.28, "0 to 0.3 eV": 0.22, "0 to 1.5 eV": 0.21}, "shares_at_the_fermi_level_percent": {"Pt 5d": 8, "Ag 4d": 6, "Zn 3d": 1, "the rest": 85}, "states_at_the_fermi_level_per_eV_per_atom_of_its_element": {"Pt 5d": 0.22, "Ag 4d": 0.036, "Zn 3d": 0.005}}, "structure": {"cell": {"a": 4.42, "b": 6.249, "c": 13.303}, "sites": [["Pt", "2a", 0, 0, 0], ["Ag", "2d", 0.5, 0, 0.5], ["Ag", "4i", 0, 0, 0.3355], ["Ag", "4j", 0.5, 0, 0.1785], ["Zn", "4h", 0, 0.2693, 0.5], ["Zn", "8l", 0, 0.2405, 0.1602]], "relaxed_in": "r²SCAN", "starting_structure": "a calculated one from the Alexandria database"}, "ground_state": {"method": "r²SCAN", "program": "our DFT code", "energy_above_hull_meV_per_atom": 34, "magnetic_order": "none"}, "notes_on_the_results": {"notes": ["Within 1.5 eV of the Fermi level the density of states, per eV and atom and averaged over about 0.1 eV, is highest (0.34) at −1.45 eV. Within 1.5 eV of the Fermi level it is lowest (0.19) at the upper end of that range.", "The rest of the states lies in shells that aren't named, such as most elements' outer s, or in no orbital, as between the atoms. At the Fermi level it is so large that the named shells are a poor description. Most metals' empty p shells aren't projected on, so their neighbours' counts and shares take in part of that weight.", "The remaining notes are on the crystal's structure and ground state.", "The crystal's relaxation began in space group C2/m with 12 atoms in the primitive cell, and ended within 0.03 Å of the higher symmetry of space group Immm."]}, "run_times": {"this_property": ["Our DFT code, r²SCAN single point with density of states (12 atoms, 441 k-points, 2,304-point k-mesh for the density of states): 56 s on 16 vCPUs (AMD EPYC)."]}}